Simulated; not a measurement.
{"formula": "Nb2O5", "space_group": "C2/m", "property": "pair of antisites", "of": {"defect": "Nb and O on each other's sites", "charge": 0}, "method": {"name": "r²SCAN supercell, relaxed in a fixed cell", "program": "dft", "known_error": "It wasn't checked against measurement; in seven tests a larger cell changed it by up to 0.34 eV, and may change it by more where the two atoms aren't neighbours or leave their sites."}, "notes": ["Those differ slightly, which adds to the error of any difference between the runs, and can by itself fail a check.", "Only the neutral defect was calculated, though in a crystal with a gap a charged one may cost less.", "An element's sites are numbered in the order in which the structure lists them.", "The remaining notes are on the crystal's structure and ground state.", "The gap in r²SCAN is typically 20 to 30% too narrow, by our tests."], "structure": {"cell": {"a": 28.752, "b": 3.8, "c": 17.712, "beta": 125.08}, "sites": [["Nb", "4i", 0.0203, 0, 0.3707], ["Nb", "4i", 0.0613, 0, 0.1015], ["Nb", "4i", 0.0751, 0, 0.9024], ["Nb", "4i", 0.1122, 0, 0.6332], ["Nb", "4i", 0.1548, 0, 0.3714], ["Nb", "4i", 0.2079, 0, 0.9021], ["Nb", "4i", 0.2476, 0, 0.6325], ["Nb", "4i", 0.3417, 0, 0.8994], ["O", "4i", 0.015, 0, 0.9403], ["O", "4i", 0.0246, 0, 0.7828], ["O", "4i", 0.0522, 0, 0.6481], ["O", "4i", 0.0652, 0, 0.5004], ["O", "4i", 0.0919, 0, 0.3687], ["O", "4i", 0.102, 0, 0.2238], ["O", "4i", 0.1298, 0, 0.0742], ["O", "4i", 0.1447, 0, 0.9132], ["O", "4i", 0.1689, 0, 0.7802], ["O", "4i", 0.1875, 0, 0.6371], ["O", "4i", 0.2082, 0, 0.5012], ["O", "4i", 0.23, 0, 0.3581], ["O", "4i", 0.2734, 0, 0.0615], ["O", "4i", 0.2855, 0, 0.9148], ["O", "4i", 0.3041, 0, 0.7764], ["O", "4i", 0.3311, 0, 0.6404], ["O", "4i", 0.3764, 0, 0.3557], ["O", "4i", 0.4114, 0, 0.0551], ["O", "4i", 0.4255, 0, 0.9113], ["O", "4i", 0.4808, 0, 0.6472]], "relaxed_in": "r²SCAN", "starting_structure": "a calculated one from the Materials Project"}, "values": {"energy_to_exchange_two_nearby_atoms_eV": null}, "ground_state": {"method": "r²SCAN", "program": "dft", "energy_above_hull_meV_per_atom": 0, "magnetic_order": "none"}, "notes_on_the_results": {"notes": ["Its energy isn't settled. Of the 103 atoms over 5.0 Å away, it moves 1 by more than the 0.5 Å that is allowed. The largest such move is O's 1.06 Å, so the supercell may be too small for it, or the crystal unstable. In a supercell of 168 atoms that repeats every 11.4 Å, the calculation gave 6.01 eV for the exchange of Nb2–O5 (4.29 Å). A lone swap's energy in this crystal may be very different, so nothing here counts as a value. A learned potential (PET-OMat) finds the crystal itself ready to distort, which may be its own error, so DFT started from the undistorted crystal. Other minima weren't looked for, and one may be lower."]}, "run_times": {"this_property": ["Choice of a supercell, 2 runs: 1 s each on 16 vCPUs.", "The learned potential PET-OMat, relaxations of a supercell with an antisite pair, 2 runs (168 atoms): 31 min (102 defect positions) and 53 min (197 defect positions) on 16 vCPUs (AMD EPYC).", "r²SCAN relaxation in a fixed cell, 387 runs (168 atoms, 4 k-points): from 1.8 min (7 steps) to 33 min (43 steps) on 16 vCPUs, summing to 47 h.", "r²SCAN single point, 546 runs: from 46 s (56 atoms, 36 k-points) to 7.6 min (168 atoms, 4 k-points, spin-polarised) on 16 vCPUs, summing to 19 h.", "r²SCAN single point (56 atoms, 12 k-points): 25 s on 4 vCPUs (Intel Xeon 6975P-C).", "r²SCAN single point, 28 runs (168 atoms, 4 k-points, spin-polarised): 4.0 to 10 min each on 16 vCPUs (AMD EPYC), summing to 3.1 h.", "r²SCAN single point, 3 runs (168 atoms, 4 k-points, spin-polarised): 47 min to 3.3 h each on 32 vCPUs (Intel Xeon), summing to 5.7 h.", "r²SCAN single point, with its SCF unconverged, 2 runs (168 atoms, 4 k-points, spin-polarised): 47 to 56 min each on 16 vCPUs (AMD EPYC).", "Together these used 1343 vCPU-hours.", "Its runs, timed or not, include those on the perfect crystal."]}}